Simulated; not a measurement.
{"formula": "Eu2Au2Sn5", "space_group": "P2_1/m", "property": "Mössbauer parameters", "of": {"nucleus": "151Eu"}, "method": {"name": "r²SCAN", "program": "dft", "known_error": "In our tests its isomer shifts missed 26 measured ones by 1.3 mm/s on average, of a range of 14."}, "notes": ["The parameters are for atoms at rest. Velocities are for the γ ray of 21.54 keV. The coupling is eQVzz, for the ground level's tabulated quadrupole moment Q of +903 mb (Stone, IAEA, INDC(NDS)-0833, 2021). A site's number counts its element's sites in the structure's order.", "The isomer shift is against EuF₃, from the density at the nucleus by a straight line that is fitted to the measured shifts of 26 sites. It spreads the shifts of Eu(II) about half as widely again as they are measured. For Eu(III) it has held only in oxides and a fluoride. Beside Cl and Br, r²SCAN left that ion partly divalent, and its shift 4 mm/s too low. We haven't compared this nucleus's calculated couplings with measured ones.", "Spin–orbit coupling is left out, which can move the gradients at and beside Eu, Au and Sn. In our tests it moved some heavy elements' by next to nothing, and Bi's in Bi₂Se₃ by over half.", "The gradients are those of the magnetic state, whose order, uneven filling of the orbitals or slight distortion can give a site a gradient or an asymmetry that the structure's symmetry forbids.", "In a metal, Eu that is really trivalent or of intermediate valence can come out too nearly divalent, with a shift that is several mm/s too low.", "The remaining notes are on the crystal's structure and ground state.", "So a metal's formation energy can be about 0.1 eV too high for each Sn atom, as our fit to measured intermetallics also finds, with a wide scatter. That changes its energy above the hull only where elemental Sn is a competing phase.", "r²SCAN can choose the wrong magnetic order in a metal."], "caution": "The crystal's structure or ground state is in some doubt; see the notes after the results.", "structure": {"cell": {"a": 9.506, "b": 4.602, "c": 10.451, "beta": 91.64}, "sites": [["Eu", "2e", 0.0988, 0.25, 0.2522], ["Eu", "2e", 0.6369, 0.25, 0.2539], ["Au", "2e", 0.1498, 0.25, 0.8745], ["Au", "2e", 0.8229, 0.25, 0.5274], ["Sn", "2e", 0.1068, 0.25, 0.6155], ["Sn", "2e", 0.3825, 0.25, 0.4846], ["Sn", "2e", 0.3969, 0.25, 0.0205], ["Sn", "2e", 0.6315, 0.25, 0.74], ["Sn", "2e", 0.8681, 0.25, 0.9767]], "relaxed_in": "r²SCAN", "starting_structure": "a measured one from the Crystallography Open Database"}, "values": {"sites": {"Eu1": {"isomer_shift_mm_per_s": -10.7, "quadrupole_coupling_mm_per_s": 7.54, "Vzz_1e21_V_per_m2": 6.0, "asymmetry": 0.6, "Vzz_axis": "at 75° to its shortest bond (to Au)"}, "Eu2": {"isomer_shift_mm_per_s": -10.4, "quadrupole_coupling_mm_per_s": -1.14, "Vzz_1e21_V_per_m2": -0.91, "asymmetry": 0.42, "Vzz_axis": "at 27° to its shortest bond (to Sn)"}}, "mean_isomer_shift_mm_per_s": -10.6}, "ground_state": {"method": "r²SCAN", "program": "dft", "energy_above_hull_meV_per_atom": 22, "magnetic_order": "antiferromagnetic", "kind_of_order_is_decided_in_this_method": false}, "notes_on_the_results": {"notes": ["At Eu2, a coarser mesh of k-points changes the quadrupole coupling by 0.10 mm/s.", "No hyperfine field is given, since in our tests at Eu and Gd its contact part was 3 to 8 times the whole measured field.", "The remaining notes are on the crystal's structure and ground state.", "The magnetic order is undecided, since the lowest states are too close to rank with confidence.", "Spin–orbit coupling takes the ground state's density of states at the Fermi level from 0.45 to 0.55 per eV per atom."]}, "run_times": {"this_property": ["r²SCAN single point with electric field gradients, 2 runs (36 atoms, spin-polarised): 2.8 min (60 k-points) and 19 min (120 k-points) on 16 vCPUs (AMD EPYC)."]}}